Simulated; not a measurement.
{"formula": "Gd3GaN", "space_group": "Pm-3m", "property": "Bader charges", "method": {"name": "r²SCAN, with Bader's analysis of the density", "program": "our DFT code", "known_error": "In our tests on over 100 crystals, our DFT code's and VASP's mean charges of an element differed by 0.01 e in the median, and by about 0.3 e at most, in perchlorates, where our DFT code's match a calculation with all the electrons."}, "notes": ["A Bader charge is not an oxidation state: in a salt it's usually smaller, and in an alloy it also counts how the atoms share the space.", "Our own script averages the atoms' charges, and gives any maximum of the density on a bond between two like atoms of a non-metal or metalloid to those atoms.", "Electrons between the atoms, as in an electride, count as an atom's unless the density has a maximum there.", "The remaining notes are on the crystal's structure and ground state.", "r²SCAN can choose the wrong magnetic order in a metal."], "caution": "The crystal's structure or ground state is in some doubt; see the notes after the results.", "values": {"mean_charges_e": {"Gd": 1.34, "Ga": -2.09, "N": -1.92}, "mean_basin_volumes_Å3": {"Gd": 19.8, "Ga": 37.4, "N": 14.0}}, "structure": {"cell": {"a": 4.803}, "sites": [["Gd", "3c", 0, 0.5, 0.5], ["Ga", "1a", 0, 0, 0], ["N", "1b", 0.5, 0.5, 0.5]], "relaxed_in": "r²SCAN", "starting_structure": "a calculated one, made by putting other elements into a structure from the Materials Project or the Crystallography Open Database and relaxing it with the learned potential PET-OMat"}, "ground_state": {"method": "r²SCAN", "program": "our DFT code", "energy_above_hull_meV_per_atom": 0, "magnetic_order": "ferromagnetic", "kind_of_order_is_decided_in_this_method": false}, "notes_on_the_results": {"notes": ["The remaining notes are on the crystal's structure and ground state.", "The magnetic order is undecided, since the lowest states are too close to rank with confidence."]}, "run_times": {"this_property": ["Our DFT code, r²SCAN single point with Bader charges (5 atoms, 1,024 k-points, spin-polarised): 21 s on 4 vCPUs (AMD EPYC)."]}}